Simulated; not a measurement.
{"formula": "NdPdSb", "space_group": "P6_3/mmc", "property": "optical response and colour of a metal", "method": {"name": "r²SCAN", "program": "our DFT code", "known_error": "In our tests on 21 metals, its reflectance near 633 nm missed the measured one by 4 percentage points in the median, but by 19 to 28 in copper, TiN and AuAl₂, and in an earlier test by 38 in VN."}, "notes": ["The spectrum is that of independent particles, without local fields or spin–orbit coupling. The free electrons' damping isn't calculated, but taken as 0.1 eV. The transitions between bands are smeared by 0.1 eV, and their lifetimes, which would smooth peaks and dips, are left out.", "A reflectance is a flat surface's at normal incidence, and the colour is that of its mirror reflection in daylight. They and ε are means over polarisations. The film is free-standing and has that mean ε, and the sunlight is AM1.5G. The sphere is far smaller than the wavelength, and a value for a range is a mean over photon energy. The dip is the lowest clear local minimum from 390 to 750 nm, and its place is only rough.", "The 4f electrons of Nd are held in the core, so every transition from or to them is missing.", "The lowest plasmon is taken as the first energy at which ε₁ rises through zero with an ε₂ under 2, or under 5 if that zero is sharp. The strongest peak of energy loss can lie far higher. Over 8 eV ε₁ often grazes zero, so the plasmon can be many eV wide, and another zero could have counted. Its energy hasn't been tested against measurement.", "The remaining notes are on the crystal's structure and ground state.", "A real form can lie above another if it is made at high pressure or temperature. DFT can also misrank two forms, as r²SCAN puts rutile above anatase, and hcp Co above bcc.", "Nd is calculated as trivalent, with its 4f electrons held in the core, so their moment and levels are left out. Its PAW file is pslibrary's, regenerated with an added f projector that was set by agreement with VASP.", "The ground state's values with spin–orbit coupling are our DFT code's without it, plus the changes that VASP finds in r²SCAN, since our DFT code can't add it with our PAW files that hold 4f electrons in the core."], "values": {"unscreened_plasma_energy_of_free_electrons_eV": 1.86, "least_unscreened_plasma_energy_over_polarisations_eV": 1.22, "polarisation_of_plasmon_and_onset": "across c", "lowest_plasmon_eV": 13.32, "interband_onset_eV": null, "reflectance_percent": {"450 nm": 37, "550 nm": 46, "633 nm": 51, "650 nm": 51}, "permittivity_at_633_nm": {"ε1": 2.5, "ε2": 20}, "dip_in_reflectance": {"wavelength_nm": 480, "reflectance_percent": 37}, "interband_ε2": {"0.5 eV": 2.6, "0.75 eV": 1.7, "1 eV": 4.4, "1.25 eV": 39, "1.5 eV": 26, "2 eV": 19, "3 eV": 13, "5 eV": 8.8}, "colour_CIELAB": {"L*": 73, "a*": 3, "b*": 9, "C*": 10}, "sunlight_absorbed_by_an_opaque_piece_percent": 51, "daylight_through_a_10_nm_film_percent": 31, "width_of_hyperbolic_range_eV": 0.1, "absorption_of_a_small_sphere_in_water_um2_per_um3": {"400 to 700 nm": 15, "700 to 1350 nm": 3.3}, "mean_interband_ε2_from_800_to_2500_nm": 15}, "structure": {"cell": {"a": 4.584, "c": 8.05}, "sites": [["Nd", "2a", 0, 0, 0], ["Pd", "2c", "1/3", "2/3", 0.25], ["Sb", "2d", "1/3", "2/3", 0.75]], "relaxed_in": "r²SCAN", "starting_structure": "a calculated one from the Materials Project"}, "ground_state": {"method": "r²SCAN", "program": "our DFT code", "energy_above_hull_meV_per_atom": 37, "magnetic_order_without_4f_moments": "none"}, "notes_on_the_results": {"notes": ["The free electrons' plasma energy is 1.86 eV (2.1 across c and 1.2 along c). The plasmon is given for light polarised across c, where the crystal conducts best. That polarisation's ε₁ first rises through zero at 0.50 eV, but with an ε₂ of 7.0 that is too damped to count as a plasmon. The lowest zero that is sharp, or has little loss, is the plasmon at 13.32 eV.", "Up to 8 eV, the mean ε₂ of the transitions between bands has local peaks of 39 at 1.3 eV and 13 at 3.4 eV. For light polarised across c, the ε₂ of the transitions between bands is already over 1 at 0.3 eV, the lowest energy that is looked at, so no onset is given. A clear window, in which it stays under 1 just above the plasmon, is looked for only where the plasmon lies under 5 eV.", "At 633 nm, by axis, ε is 3.4 + 24i across c and 0.86 + 12i along c. Depending on the polarisation, it reflects 54% across c and 44% along c, a contrast of 10 points.", "The absorption of a small sphere of it in water has no strong, clear peak between 0.5 and 5 eV, but rises to 51 μm² per μm³ by 5 eV. The sphere's plasmon needs ε₁ near −3.5 and a small ε₂.", "From 0.3 eV, the lowest energy that is looked at, to 0.40 eV the crystal is hyperbolic: ε₁ is negative for one polarisation and positive for another, and in both larger in size than ε₂. The loss matters least at 0.32 eV, where ε is −30 + 25i across c and 12 + 5.4i along c. Its upper end is set by the negative ε₁, and just beyond it ε is −11 + 12i across c.", "The remaining notes are on the crystal's structure and ground state.", "The crystal lies 37 meV per atom above another structure of this formula, one built by analogy with a form of YPdSb, in space group F-43m."]}, "run_times": {"this_property": ["Our DFT code, r²SCAN single point with independent-particle optics (6 atoms, 600 k-points, 62 empty bands): 17 min on 4 vCPUs (AMD EPYC)."]}}